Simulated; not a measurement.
{"formula": "Ag3Te2", "space_group": "Ibam", "property": "band gap", "method": {"name": "HSE06, without phonons or spin–orbit coupling, but for the values that name the coupling", "program": "dft", "known_error": "In our tests HSE06 closed several narrow gaps, of up to 0.3 eV, and an optical one of 0.75 eV. A zero can also be false where the real crystal has a lower symmetry."}, "notes": ["The calculation keeps the crystal's symmetry, so it could miss a gap that needs orbitals or charges to order, or atoms to pair."], "values": {"band_gap_eV": 0.0, "band_gap_with_spin_orbit_eV": 0.0}, "structure": {"cell": {"a": 6.985, "b": 11.641, "c": 5.927}, "sites": [["Ag", "4a", 0, 0, 0.25], ["Ag", "8j", 0.1836, 0.382, 0], ["Te", "8j", 0.2293, 0.6401, 0]], "relaxed_in": "r²SCAN", "starting_structure": "a calculated one from the Alexandria database"}, "ground_state": {"method": "r²SCAN", "program": "dft", "energy_above_hull_meV_per_atom": 31, "band_gap_eV": 0.0, "band_gap_with_spin_orbit_eV": 0.0, "magnetic_order": "none"}, "notes_on_the_results": {"notes": ["When HSE06 is made self-consistent with spin–orbit coupling, there is still no gap."]}, "run_times": {"this_property": ["HSE06 single point with band energies (10 atoms, 75 k-points, bands at 8 k-points): 48 s on 16 vCPUs (Intel Xeon).", "HSE06 single point (10 atoms, 75 k-points): 33 s on 16 vCPUs (Intel Xeon).", "r²SCAN+SOC single point with band energies (10 atoms, 128 k-points, with a search for the band edges over many further k-points): 42 s on 16 vCPUs (Intel Xeon).", "HSE06+SOC single point with band energies (10 atoms, 75 k-points, bands at 3 k-points): 3.3 min on 32 vCPUs (Intel Xeon).", "Together these used 2.3 vCPU-hours."]}}